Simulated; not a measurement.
{"formula": "TlAgTe2", "space_group": "I-4m2", "property": "relaxed structure and ground state", "method": {"name": "SCAN", "program": "VASP 6.6.1", "in_general": "The crystal is relaxed with density functional theory in VASP, a plane-wave PAW code, using SCAN, a meta-GGA functional, with spin. DFT starts from a learned potential's guess (PET-MAD or PET-OMat) where that lies near the starting structure, and from the starting structure too where the guess goes far. A few collinear magnetic orders are tried wherever a moment survives, and the relaxation keeps the starting symmetry unless such an order lowers it. All this is at 0 K, for perfectly ordered crystals, without zero-point energy, spin–orbit coupling, a Hubbard U or long-range dispersion forces. VASP gives the energies, forces and stresses, and our own optimiser moves the atoms and the cell, with the stress corrected for the finite cutoff."}, "caution": "Some of these results are doubtful; see the notes after them.", "values": {"volume_Å3_per_atom": 28.9, "density_g_per_cm3": 8.15, "formation_energy_eV_per_atom": -0.017, "band_gap_eV": 0.0, "magnetic_order": "none"}, "structure": {"cell": {"a": 3.505, "c": 18.82}, "sites": [["Tl", "2a", 0, 0, 0], ["Ag", "2c", 0, 0.5, 0.25], ["Te", "4e", 0, 0, 0.3641]], "relaxed_in": "SCAN", "starting_structure": "a calculated one from the Materials Project", "before_relaxation": {"space_group": "I-4m2", "cell": {"a": 3.569, "c": 19.01}, "sites": [["Tl", "2a", 0, 0, 0], ["Ag", "2c", 0, 0.5, 0.25], ["Te", "4e", 0, 0, 0.3653]]}}, "notes_on_the_results": {"notes": ["Relaxed TlAgTe₂: space group I-4m2, 4 atoms in the primitive cell, 28.90 Å³ per atom, 8.15 g/cm³", "Neighbours: Tl has 4 Tl at 3.50 Å and 8 Te at 3.56 Å. Ag has 4 Te at 2.77 Å and 4 Ag at 3.50 Å. Te has 2 Ag at 2.77 Å (78° apart) and 4 Tl at 3.56 Å.", "Formation energy: −0.017 eV per atom, from hcp Tl (space group P6_3/mmc), fcc Ag (space group Fm-3m) and trigonal Te (space group P3_121).", "Magnetism: no moments. No lower state came from starting with parallel spins.", "Band gap (SCAN): none, so it is a metal. The density of states at the Fermi level, averaged over about 0.1 eV, is 0.36 per eV per atom."], "on_the_method": {"caveats": ["This structure dates from 1964 and is doubtful: its published cell changes greatly when it is relaxed."]}}, "run_times": {"this_calculation": ["The learned potential PET-MAD, first guess at the structure, which DFT may not use (4 atoms): 10 s on 4 vCPUs (AMD EPYC).", "VASP, SCAN single point, 3 runs (4 atoms, light settings): from 58 s (243 k-points) to 1.7 min (243 k-points, spin-polarised) on 4 vCPUs (AMD EPYC), summing to 3.7 min.", "The learned potential PET-OMat, finite-difference Hessian to precondition DFT's relaxation, 2 runs (4 atoms): 7 to 10 s each on 4 vCPUs (AMD EPYC).", "VASP, SCAN relaxation (4 atoms, 243 k-points, 5 steps): 6.8 min on 4 vCPUs (AMD EPYC).", "VASP, SCAN relaxation (4 atoms, 1,125 k-points, 4 steps): 6.2 min on 16 vCPUs (AMD EPYC).", "VASP, SCAN single point with band energies (4 atoms, 512 k-points, bands at 127 k-points): 7.8 min on 4 vCPUs (AMD EPYC).", "Together these used 2.9 vCPU-hours."]}}